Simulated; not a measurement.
{"property": "XPS core-level shifts at a defect", "host": "silicon", "formula": "Si", "space_group": "Fd-3m", "defect": "As on a site of Si next to S on a site of Si", "symbol": "As_Si–S_Si(+1)", "charge": 1, "series": ["Core-level shifts of As in silicon", "Core-level shifts of S in silicon", "Core-level shifts of the host's atoms around a guest on a site of Si next to S on a site of Si in silicon"], "method": "Every value is calculated by DFT, and not measured, in the plane-wave PAW program VASP 6.6.1. The cell has 216 sites, on a lattice from r²SCAN in our DFT code, with one mean-value k-point, a cutoff of 320 eV and the PAW files As_GW, S_GW and Si_GW. The start is the lowest state of this charge in an earlier search of many sites, shapes and spins, in r²SCAN and HSE06. Its relaxation is in the meta-GGA r²SCAN, as a closed shell. That state's bonds, charges and core levels are used to choose at most three atoms, within 5.5 Å of the defect. On that structure, r²SCAN, the screened hybrid HSE06 and the GGA PBEsol give each one's binding energy as the difference of two total energies (ΔSCF), without and with a whole core hole. Its electron leaves the cell, the valence electrons relax, and the atoms and the other core electrons are held. The hole has no spin, and there is no spin–orbit coupling. Such an energy holds a constant of the PAW file, so only its shift is given, from a reference in the same supercell. Our own code aligns each cell with the perfect one by its far atoms' core levels, and takes out the potential of a charged defect's images, as Kumagai and Oba's point charges (Phys. Rev. B 89, 195205) in the crystal's calculated static permittivity. The warm-ups start from neutral atoms' density, which in a charged cell draws a harmless warning from VASP's mixer (BRMIX).", "definitions": "A positive shift is to a higher binding energy. It's that between two peaks of one sample, with one Fermi level, in the limit of few defects. A defect that moves the Fermi level also moves all the peaks together, which isn't counted. A charged defect's own potential is counted, with no screening by free carriers or by a nearby defect of the other sign. The initial-state part is from the Kohn–Sham core level in the ground state, and the screening part is the rest, which is negative where the electrons screen the hole better than at the reference. The final state is the one that an SCF with a closed shell reached, and there are no satellites, widths or intensities. Few atoms lie beside a dilute defect, so a shift doesn't show that its peak could be seen. A small v is a vacancy.", "lab_check": "This method missed its lab check, whose mark was a mean miss of 25%. On 36 shifts of a host's atom with one or two known bonds changed, r²SCAN's mean miss was 0.63 eV, or 56% of the measured shifts' mean size (59% in HSE06 and 52% in PBEsol). Of the 34 that were measured at 0.3 eV or more, it gave 33 the right sign and 1 almost no shift, but it gave the smaller shift of Si–H in silicon the wrong sign. All are lines of O, C, Si, Ge or As, so no metal's line was checked, and none was measured at a lone defect in a bulk crystal. They are of the same bond at a surface, at an interface or in a film, where its strain, screening and charge differ. Our shift was too large in 13 of the 14 where our defect was charged (mostly O–H), and too small in 15 of the 22 where it was neutral. On 6 shifts between two forms of a guest, mostly in heavily doped or implanted samples, r²SCAN's mean miss was 2.55 eV (89%), with every sign right. Most of that miss is from two shifts in SiO₂ between forms of opposite charge, which it made about 2.5 times too large.", "known_error": "In our tests in r²SCAN, a cell about twice as large moved 35 shifts at 16 charged defects by a mean 0.02 eV (1.5% of their mean size) and at most 0.08, and 12 shifts at 6 neutral ones by a mean 0.04 eV (6%) and at most 0.15, at a deep defect in silicon. A cutoff of 600 eV with harder PAW files for the light elements moved 20 shifts by a mean 0.01 eV (0.7%). Like atoms' core levels in the perfect cells differ by up to 0.04 eV, and mostly by under 0.01, so a shift of under 0.1 eV means little. Searching 61 defects again, with three times the random moves, found a lower state at 7 of their 183 stable charges (4%).", "notes": ["With one k-point, atoms that should be alike beside a deep defect in silicon can differ in their places and shifts, and the most shifted of them is the one given. ", "This PAW file for As freezes the shallow 3d shell that holds the hole, which can put its shifts off, above all beside O or F. ", "In our tests on a few gas molecules, the frozen core of this PAW file for S made S 2p shifts about 6% larger than all-electron ΔSCF's in PySCF.", "In our tests on a few gas molecules, the frozen core of this PAW file for Si made Si 2p shifts about 10% larger than all-electron ΔSCF's in PySCF with bonds to F or Cl, and about 20% with bonds to O."], "lines": [{"line": "As 3d", "atom": "As1", "which": "the defect's own As", "neighbours_in_r²SCAN": "3 Si at 2.37 Å", "against": "the line of As_Si(+1) in the same crystal", "shift_eV": {"r²SCAN": -1.16, "HSE06": -1.18, "PBEsol": -1.03}, "agreement_between_methods": "The three methods agree on the sign. They span 0.15 eV, or 13% of their mean size.", "parts_in_r²SCAN_eV": {"initial_state": -1.21, "screening": 0.05}, "alignment_and_images_included_in_r²SCAN_eV": -0.01, "reference_sites_in_r²SCAN": [{"neighbours": "4 Si at 2.42 Å"}]}, {"line": "S 2p", "atom": "S2", "which": "the defect's own S", "neighbours_in_r²SCAN": "3 Si at 2.27 to 2.28 Å", "against": "the line of S_Si(0) in the same crystal", "note": "With the hole in the reference the far atoms feel only part of the charge that they do of a hole in the perfect crystal (66% in r²SCAN, 72% in HSE06 and 73% in PBEsol). So some charge may have fallen towards that hole, or another final state may lie close by, and this shift is less sure.", "shift_eV": {"r²SCAN": 0.21, "HSE06": 0.25, "PBEsol": 0.18}, "agreement_between_methods": "The three methods agree on the sign. They span 0.07 eV, or 33% of their mean size.", "parts_in_r²SCAN_eV": {"initial_state": -0.18, "screening": 0.39}, "alignment_and_images_included_in_r²SCAN_eV": 0.19, "reference_sites_in_r²SCAN": [{"neighbours": "4 Si at 2.39 to 2.49 Å"}]}, {"line": "Si 2p", "atom": "Si3", "which": "the Si whose bonds the defect changes most, or one of several such, which is on or near a site of its own, 2.3 Å from the nearest part of the defect", "neighbours_in_r²SCAN": "1 S at 2.27 Å and 3 Si at 2.33 to 2.37 Å", "against": "the line of Si in the perfect crystal", "shift_eV": {"r²SCAN": 1.18, "HSE06": 1.24, "PBEsol": 1.06}, "agreement_between_methods": "The three methods agree on the sign. They span 0.18 eV, or 16% of their mean size.", "parts_in_r²SCAN_eV": {"initial_state": 1.16, "screening": 0.02}, "alignment_and_images_included_in_r²SCAN_eV": 0.21, "reference_sites_in_r²SCAN": [{"neighbours": "4 Si at 2.36 Å"}]}], "structure_in_r²SCAN": {"shape": "One As lies on a 4-fold site of Si, with 3 Si at 2.37 Å. One S lies 0.72 Å from a 4-fold site of Si, with 3 Si at 2.27 to 2.28 Å. Those two atoms are 3.11 Å apart.", "largest_force_eV_per_Å": 0.03, "triplet_above_the_closed_shell_at_this_structure_and_k_point_eV": 0.97, "nearest_and_most_shifted_atoms": {"columns": "atom, x, y and z (Å from the defect's middle), and initial-state shift (eV; As 3d, S 2p and Si 2p) from its own site in the perfect crystal, or for one of the defect's own atoms from its reference", "rows": ["As1 -0.896 0.904 0.897 -1.21", "S2 0.897 -0.904 -0.897 -0.18", "Si3 1.937 -1.943 0.837 +1.16", "Si4 -0.837 -1.943 -1.937 +1.16", "Si5 1.937 0.837 -1.937 +1.15", "Si6 0.411 2.295 2.296 +0.46", "Si7 -2.296 2.295 -0.410 +0.46", "Si8 -2.291 -0.413 2.292 +0.47", "Si9 0.521 -3.279 -3.277 +0.24", "Si10 3.278 -3.279 -0.521 +0.24", "Si11 3.278 -0.520 -3.277 +0.24", "Si12 -0.893 3.586 -1.804 +0.28", "Si13 1.804 3.586 0.893 +0.28", "Si14 -3.586 0.892 -1.802 +0.28", "Si15 1.803 0.892 3.586 +0.28", "Si16 -3.586 -1.805 0.892 +0.28", "Si17 0.451 2.206 -3.173 +0.42", "Si18 3.173 2.206 -0.450 +0.42"]}, "references": {"As_Si(+1)": "One As lies on a 4-fold site of Si, with 4 Si at 2.42 Å.", "S_Si(0)": "One S lies on a 4-fold site of Si, with 4 Si at 2.39 to 2.49 Å."}, "primitive_cell_Å": ["0.0000 2.7221 -2.7221", "-2.7221 -2.7221 0.0000", "0.0000 2.7221 2.7221"], "supercell_matrix": [[-3, -6, -3], [-3, 0, 3], [-3, 0, -3]], "nearest_image_Å": 16.3}, "run_times": ["r²SCAN relaxation in VASP, with core levels and a triplet's single point, 2 runs (216 atoms): 613 to 664 s each on 16 vCPUs (AMD EPYC, Intel Xeon).", "r²SCAN relaxation of the perfect cell in VASP, with core levels and Bader charges (216 atoms): 466 s on 16 vCPUs (AMD EPYC).", "r²SCAN relaxation in VASP, with core levels, a triplet's single point and Bader charges (216 atoms): 805 s on 16 vCPUs (AMD EPYC).", "r²SCAN single point in VASP, and its Bader charges in critic2 (216 atoms): 447 s on 16 vCPUs (Intel Xeon).", "r²SCAN single points without a core hole and with each, in VASP, from a semilocal warm-up, 4 runs (216 atoms): 488 to 1,719 s each on 16 vCPUs (AMD EPYC, Intel Xeon).", "HSE06 single point without a core hole, in VASP, from a semilocal warm-up, 4 runs (216 atoms): 1,220 to 1,451 s each on 16 vCPUs (AMD EPYC, Intel Xeon).", "HSE06 single point with a core hole, in VASP, from a semilocal warm-up, 6 runs (216 atoms): 740 to 1,321 s each on 16 vCPUs (AMD EPYC).", "PBEsol single points without a core hole and with each, in VASP, from a semilocal warm-up, 4 runs (216 atoms): 215 to 543 s each on 16 vCPUs (AMD EPYC, Intel Xeon).", "PBEsol single point without a core hole, in VASP, from a semilocal warm-up (216 atoms): 156 s on 16 vCPUs (AMD EPYC)."]}